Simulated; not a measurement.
{"formula": "NaCuCl2", "space_group": "Pnma", "property": "relaxed structure and formation energy", "method": {"name": "r²SCAN", "program": "dft", "known_error": "On oxides and halides in our tests, it missed measured formation enthalpies by 0.07 eV per atom and volumes by 1% on average. Its competing phases and elements may have used any of our builds. Put on one zero, their energies agreed within 0.13 meV per atom in nine of ten, but about one magnetic run in fifty ended in another state."}, "notes": ["DFT took every step of the relaxation. No distortion of lower symmetry was looked for, except any that an order of spins or orbitals brings, so the crystal may be unstable against one.", "The hull is built from a list of measured and predicted phases of these elements, in the same method. Most of those were relaxed by a learned potential and then loosely by DFT, which in a few left the potential's cell as it was.", "In our tests the cohesive energies of 22 transition metals missed by 0.4 eV per atom on average, and a compound carries its elements' errors in proportion.", "A label such as Cl1 counts that element's sites, in the structure's order.", "The formation energy is relative to bcc Na, fcc Cu and Cl₂ molecules.", "r²SCAN binds monovalent Cu in halides too weakly against divalent Cu and the metal, by 0.3 to 0.5 eV for each Cu atom in our tests against measurement. So it makes the real CuCl, CuBr and CuI unstable, and halides with less Cu too stable.", "r²SCAN puts Cu's and Ag's filled d levels too high, so such a compound's gap is typically 1 to 2 eV too narrow, and can close."], "caution": "Some of these results are doubtful; see the notes after them.", "structure": {"cell": {"a": 14.01, "b": 4.017, "c": 6.471}, "sites": [["Na", "4c", 0.132, 0.25, 0.0181], ["Cu", "4c", 0.3879, 0.25, 0.0189], ["Cl", "4c", 0.2916, 0.25, 0.2723], ["Cl", "4c", 0.4654, 0.25, 0.737]], "relaxed_in": "r²SCAN", "before_relaxation": {"source": "a calculated one from the Alexandria database", "space_group": "Pnma", "cell": {"a": 13.571, "b": 4.106, "c": 6.834}, "sites": [["Na", "4c", 0.1417, 0.25, 0.0055], ["Cu", "4c", 0.421, 0.25, 0.0189], ["Cl", "4c", 0.3085, 0.25, 0.245], ["Cl", "4c", 0.461, 0.25, 0.7161]]}}, "values": {"formation_energy_eV_per_atom": -1.302, "energy_above_hull_meV_per_atom": 51, "cohesive_energy_eV_per_atom": 3.19, "band_gap_eV": 3.04, "gap_is_direct": false, "least_direct_gap_eV": 3.05, "density_g_per_cm3": 2.87, "volume_Å3_per_atom": 22.76, "magnetic_order": "none", "dimensions_of_bonding": 3, "is_polar": false, "nearest_neighbours_Å": {"Cu–Cl": 2.12, "Na–Cl": 2.78}, "neighbours": {"Na": "6 Cl (3 at 2.78, 2 at 2.81 and 1 at 2.86 Å) [NaCl₆ octahedron, angles 84 to 95°]", "Cu": "2 Cl at 2.12 Å (171° apart)", "Cl1": "1 Cu at 2.12 Å and 3 Na at 2.78 Å", "Cl2": "1 Cu at 2.12 Å and 3 Na (2 at 2.81 and 1 at 2.86 Å)"}, "shortest_distances_of_other_pairs_Å": {"Na–Cu": 3.59, "Cu–Cu": 3.74}, "lowest_mixture_of_other_formulas": [{"formula": "NaCl", "space_group": "Fm-3m", "share_of_atoms": 0.5, "formation_energy_eV_per_atom": -2.098, "structure_is_from": "the Materials Project"}, {"formula": "Cu3Cl4", "space_group": "I-42m", "share_of_atoms": 0.438, "formation_energy_eV_per_atom": -0.693, "structure_is_from": "OQMD"}, {"formula": "Cu", "share_of_atoms": 0.062}], "energy_above_that_mixture_meV_per_atom": 51}, "notes_on_the_results": {"notes": ["The crystal's relaxation moved far from the starting structure.", "Through its 6 Cl, Na shares edges with 4 Na, and corners with 4 Na (Na–Cl–Na 131°). That count leaves out Cu.", "Started from a learned potential's guess instead, DFT relaxes the crystal into another form, which isn't clearly lower.", "Another structure of this formula, one from Alexandria in space group R-3m, lies 20 meV per atom above the crystal.", "No moments survive from a start with parallel spins.", "The band gap is indirect, from a point near k = (0, 0.2, 0) to Γ. The least direct gap lies at Γ. Here k is in the reciprocal axes of the conventional cell."]}, "run_times": {"relaxation_and_ground_state": ["The learned potential PET-MAD, first guess at the structure, which DFT may not use (16 atoms): 12 s on 4 vCPUs (AMD EPYC).", "r²SCAN single point, 4 runs (16 atoms): from 34 s (24 k-points, spin-polarised) to 50 s (112 k-points) on 4 vCPUs (Intel Xeon), summing to 2.8 min.", "r²SCAN relaxation, 3 runs (16 atoms): from 34 s (16 k-points, 8 steps) to 45 s (24 k-points, 5 steps) on 4 vCPUs (Intel Xeon), summing to 2.0 min.", "r²SCAN single point with band energies (16 atoms, 24 k-points, bands at 57 k-points): 8 s on 16 vCPUs (AMD EPYC).", "r²SCAN single point with band energies (16 atoms, 24 k-points, bands at 11 k-points): 17 s on 4 vCPUs (Intel Xeon).", "Together these used 23 vCPU-minutes."]}}